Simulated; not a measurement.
{"formula": "Ag3ZnAl6", "space_group": "P-3m1", "property": "electric field gradients and quadrupole couplings", "method": {"name": "r²SCAN", "program": "dft", "known_error": "In our tests on 74 crystals, 83 quadrupole couplings of various elements lay typically 10% from the measured ones, and within 25% four times in five, though small ones can be far off."}, "notes": ["The gradients are for atoms at rest. Vzz is the tensor's principal value of largest size. A coupling is the size of eQVzz/h, for the isotope's tabulated quadrupole moment Q (Stone, IAEA, INDC(NDS)-0833, 2021). A site's number counts its element's sites in the structure's order."], "caution": "Some of these results are doubtful; see the notes after them.", "structure": {"cell": {"a": 2.904, "c": 22.18}, "sites": [["Ag", "1a", 0, 0, 0], ["Ag", "2c", 0, 0, 0.3008], ["Zn", "1b", 0, 0, 0.5], ["Al", "2d", "1/3", "2/3", 0.1], ["Al", "2d", "1/3", "2/3", 0.4024], ["Al", "2d", "1/3", "2/3", 0.7996]], "relaxed_in": "r²SCAN", "starting_structure": "a calculated one from the Alexandria database"}, "values": {"sites": {"Ag1": {"Vzz_1e21_V_per_m2": -0.63, "asymmetry": 0.0}, "Ag2": {"Vzz_1e21_V_per_m2": 0.14, "asymmetry": 0.0}, "Zn": {"Vzz_1e21_V_per_m2": -2.59, "asymmetry": 0.0, "isotope": "67Zn", "quadrupole_coupling_size_MHz": 7.64, "highest_NQR_line_MHz": 2.29}, "Al1": {"Vzz_1e21_V_per_m2": -0.76, "asymmetry": 0.0, "Vzz_axis": "along c", "isotope": "27Al", "quadrupole_coupling_size_MHz": 2.71, "highest_NQR_line_MHz": 0.812}, "Al2": {"Vzz_1e21_V_per_m2": -0.74, "asymmetry": 0.0, "Vzz_axis": "along c", "isotope": "27Al", "quadrupole_coupling_size_MHz": 2.61, "highest_NQR_line_MHz": 0.783}, "Al3": {"Vzz_1e21_V_per_m2": -0.66, "asymmetry": 0.0, "Vzz_axis": "along c", "isotope": "27Al", "quadrupole_coupling_size_MHz": 2.34, "highest_NQR_line_MHz": 0.702}}}, "ground_state": {"method": "r²SCAN", "program": "dft", "energy_above_hull_meV_per_atom": 39, "magnetic_order": "none"}, "notes_on_the_results": {"notes": ["By Löwdin's projections, Al1's p orbital along the axis of Vzz holds 0.84 electrons, and the two across it 0.71 each on average; Al2's p orbital along the axis of Vzz holds 1.05 electrons, and the two across it 0.75 each on average; Al3's p orbital along the axis of Vzz holds 0.83 electrons, and the two across it 0.71 each on average. These counts move charge from anions to cations, so they compare only between sites with like neighbours, and to about 0.03 electron. In our tests such counts followed large changes of a gradient, but not always those of about 10%.", "At Ag1, Ag2 and Zn, a coarser mesh of k-points may change the gradient by up to a quarter, or by 0.04 × 10²¹ V/m² where it is small."]}, "run_times": {"this_property": ["r²SCAN single point with electric field gradients, 2 runs (10 atoms): 10 s (1,452 k-points) and 13 s (3,136 k-points) on 16 vCPUs (AMD EPYC).", "r²SCAN single point (10 atoms, 867 k-points): 19 s on 4 vCPUs (AMD EPYC).", "Together these used 7.4 vCPU-minutes."]}}